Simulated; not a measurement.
{"title": "the dangling bond of (*Si)₂(*SiF)Si• taking F from SF₆, on Si(100)-(2×1), with one F on each dimer atom", "sort": "a dangling bond's halogenation", "process": "chemical etching, by neutral molecules or atoms in a vacuum, with no ions, light or solvent", "equation": "(*Si)₂(*SiF)Si• + SF₆(g) → (*Si)₂(*SiF)SiF + SF₅(g)", "notation": "A star marks an atom that is bound to the rest of the solid, a dot a dangling bond, and (g) one molecule or atom in the gas.", "surface": "Si(100)-(2×1), with one F on each dimer atom. On the reacting Si atom, F was taken off, which leaves a dangling bond.", "molecules": ["SF₆, sulfur hexafluoride"], "series": [{"series": "A dangling bond takes a halogen from a molecule (the surface: Si(100)-(2×1), with one F on each dimer atom; the site: 1; the atom's end groups: none; the atom's bonds to the solid: 3)", "what_changes": "the etchant", "here": "SF₆"}, {"series": "A dangling bond takes a halogen from a molecule (the etchant: SF₆; the atom's end groups: none; the atom's bonds to the solid: 3)", "what_changes": "the surface and its site", "here": "Si(100)-(2×1), with one F on each dimer atom; site 1; (*Si)₂(*SiF)Si"}], "method": {"slab": "The slab was cut from the bulk crystal, with 7 atomic layers and an H-capped back. The lowest 2 layers and their H are held. For this record DFT relaxed all but the 32 held atoms of the slab's 79 (Si₅₆H₁₆F₇), in a periodic cell of 10.87 by 10.87 Å at 90° (1.18 nm²) that is 27.5 Å high.", "dft": "Plane-wave PAW DFT, with a cutoff of 570 eV (around which the plane waves fade out), a 2×2 mesh of k-points shifted from Γ by 0.5 and 0.5 of a step, Gaussian smearing of 0.01 eV and a dipole correction. Each gas is one molecule in a box, at the same cutoff. Structures were converged on r²SCAN+rVV10's own forces, to 0.03 eV/Å unless a doubt says otherwise, by our optimiser, in which a learned potential only chooses the next point. Each energy is then a single point with a search for lower electronic states, magnetic ones included. The values in HSE06-D3(BJ), rev-vdW-DF2 and RPBE are such single points on r²SCAN+rVV10's structures, and not those methods' own minima or saddles. RPBE has no dispersion term, so can put a state that dispersion binds, as it does a large adsorbed molecule, far too high.", "search": "Paths were searched with the potential PET-MAD (PET-MAD-S 1.6, learned from r²SCAN without spin), with D3(BJ) added. From 1 choice of reacting atoms it relaxed 112 poses with the bonds half made, tried to climb from 16 of them to saddles, and drove the bonds from 10 other starts, and found 11 paths, repeats included. 3 of the lowest paths were then tried in DFT. The record gives one that runs downhill from the gas if there is one, and otherwise the lowest, preferring those without side reactions. Each saddle has a negative curvature in DFT, and was followed down on both sides. A lower path, or another reaction altogether, may exist. Any barrier between the gas and the path's start wasn't searched for in DFT. Beside those counts, a second search from 40 new starts, with another learned potential, offered DFT no further path. The lowest product was also sought by a second search, from new starts.", "clusters": "A value “on a cluster” is the slab's in HSE06-D3(BJ), plus the named method's less HSE06-D3(BJ)'s on H9F6SSi4, which is cut from each structure around the reacting atoms, with H on its 9 cut bonds. A gas is its own cluster. Those runs are the DFT code's, all-electron and scalar-relativistic, with the functionals in x2c-TZVPPall with added diffuse functions, and with no counterpoise correction. CCSD(T) is on restricted Hartree–Fock orbitals, with a frozen core and frozen natural orbitals, in x2c-TZVPPall, and MP2 adds the step to x2c-QZVPPall with diffuse functions, without extrapolating. Whatever the cluster leaves out, such as most of a molecule's binding by dispersion, stays the hybrid's. As a test of the cut, the change from r²SCAN+rVV10 to HSE06-D3(BJ) in the barrier differs by 0.01 eV between cluster and slab, or 2% of that value.", "zero_point_terms": "They are harmonic, from the vibrations of 11 atoms at and around the reacting bonds, with all the others held."}, "known_errors": ["For five abstractions of H from silanes and germane by H or Br atoms in the gas, whose measured activation energies are 0.03 to 0.22 eV, r²SCAN+rVV10 and HSE06-D3(BJ) gave no barrier, and CCSD(T) on r²SCAN+rVV10's paths was 67% too low, so all missed our mark.", "In a random 44 steps with a whole barrier, a harder search from another seed moved that by a mean 0.04 eV (3%), and lowered no highest saddle by over 0.05 eV, but in two it found only a barrier 0.3 or 0.5 eV (5 or 48%) higher. Of eight with a partial or stray path, it lowered one by 1.05 eV (75% of those barriers' mean). Of 11 with no barrier, it gave a saddle in one. ", "Energies are electronic ones, extrapolated to no smearing, with no zero-point, thermal or entropy terms and no spin–orbit coupling. They hold for this slab and coverage, and the slab's size wasn't varied for this case."], "doubts": ["Semilocal DFT spreads an unpaired electron too widely, which usually lowers a radical's barriers, and can remove them.", "Some of these results are doubtful; see the notes after them."], "reacting_bonds": {"mechanism_searched": "The reacting Si atom takes F from the molecule, whose rest leaves as a radical.", "site_and_mechanism": "directly", "bonds_to_form": ["Si49–F81"], "bonds_to_break": ["F81–S80"]}, "outcome": "One saddle was found on the path.", "values": [{"quantity": "barrier", "definition": "The energy of the saddle less that of the path's start.", "eV": {"r²SCAN+rVV10": 0.54, "CCSD(T) on a cluster": 1.02, "HSE06-D3(BJ)": 0.7, "rev-vdW-DF2": 0.23, "RPBE": 0.13, "ωB97M-V on a cluster": 0.82}, "agreement": "The slab's 3 methods with dispersion span 0.47 eV, or 87% of r²SCAN+rVV10's value.", "zero_point_term_to_add_eV": {"r²SCAN+rVV10": -0.08}}, {"quantity": "saddle's energy from the gas", "definition": "The energy of the saddle less that of the reactants apart. It's negative where the saddle lies below the gas's level.", "eV": {"r²SCAN+rVV10": 0.23, "CCSD(T) on a cluster": 0.79, "HSE06-D3(BJ)": 0.45, "rev-vdW-DF2": 0.02, "RPBE": 0.36, "ωB97M-V on a cluster": 0.6}, "agreement": "The slab's 3 methods with dispersion agree on the sign, and span 0.43 eV, or 187% of r²SCAN+rVV10's value. RPBE, without dispersion, has the same sign as r²SCAN+rVV10.", "zero_point_term_to_add_eV": {"r²SCAN+rVV10": -0.07}}, {"quantity": "reverse barrier", "definition": "The energy of the saddle less that of the path's end.", "eV": {"r²SCAN+rVV10": 1.92, "CCSD(T) on a cluster": 2.17, "HSE06-D3(BJ)": 1.92, "rev-vdW-DF2": 1.76, "RPBE": 1.72, "ωB97M-V on a cluster": 2.12}, "agreement": "The slab's 3 methods with dispersion span 0.16 eV, or 8% of r²SCAN+rVV10's value.", "zero_point_term_to_add_eV": {"r²SCAN+rVV10": -0.01}}, {"quantity": "largest rise", "definition": "Each method's own largest rise from one state to a later one, between the reactants and the products, among the states that it calculated. In r²SCAN+rVV10 it's from the path's start to the saddle.", "eV": {"r²SCAN+rVV10": 0.54, "CCSD(T) on a cluster": 1.02, "HSE06-D3(BJ)": 0.7, "rev-vdW-DF2": 0.23, "RPBE": 0.36, "ωB97M-V on a cluster": 0.82}, "agreement": "The slab's 3 methods with dispersion span 0.47 eV, or 87% of r²SCAN+rVV10's value.", "zero_point_term_to_add_eV": {"r²SCAN+rVV10": -0.08}}, {"quantity": "adsorption energy", "definition": "The energy of the path's start less that of the reactants apart. It's negative where the gas binds, before it reacts. Only places near the reacting sites were searched.", "eV": {"r²SCAN+rVV10": -0.31, "CCSD(T) on a cluster": -0.22, "HSE06-D3(BJ)": -0.24, "rev-vdW-DF2": -0.22, "RPBE": 0.23, "ωB97M-V on a cluster": -0.23}, "agreement": "The slab's 3 methods with dispersion agree on the sign, and span 0.09 eV, or 29% of r²SCAN+rVV10's value. RPBE, without dispersion, has the opposite sign to r²SCAN+rVV10.", "zero_point_term_to_add_eV": {"r²SCAN+rVV10": 0.01}}, {"quantity": "reaction energy", "definition": "The energy of the products apart less that of the reactants apart. It's negative where the step releases energy. The surface after was relaxed from this path's end, and may not be in its lowest form.", "eV": {"r²SCAN+rVV10": -1.35, "CCSD(T) on a cluster": -1.14, "HSE06-D3(BJ)": -1.23, "rev-vdW-DF2": -1.52, "RPBE": -1.64, "ωB97M-V on a cluster": -1.28}, "agreement": "The slab's 3 methods with dispersion agree on the sign, and span 0.29 eV, or 21% of r²SCAN+rVV10's value. RPBE, without dispersion, has the same sign as r²SCAN+rVV10.", "zero_point_term_to_add_eV": {"r²SCAN+rVV10": -0.08}}, {"quantity": "reaction energy before anything leaves", "definition": "The energy of the path's end less that of the reactants apart.", "eV": {"r²SCAN+rVV10": -1.69, "CCSD(T) on a cluster": -1.38, "HSE06-D3(BJ)": -1.47, "rev-vdW-DF2": -1.74, "RPBE": -1.37, "ωB97M-V on a cluster": -1.52}, "agreement": "The slab's 3 methods with dispersion agree on the sign, and span 0.27 eV, or 16% of r²SCAN+rVV10's value. RPBE, without dispersion, has the same sign as r²SCAN+rVV10.", "zero_point_term_to_add_eV": {"r²SCAN+rVV10": -0.06}}, {"quantity": "desorption energy of what leaves", "definition": "The energy of the products apart less that of the path's end. It includes the surface's relaxation afterwards, and no barrier to it was searched for.", "eV": {"r²SCAN+rVV10": 0.34, "CCSD(T) on a cluster": 0.24, "HSE06-D3(BJ)": 0.24, "rev-vdW-DF2": 0.23, "RPBE": -0.27, "ωB97M-V on a cluster": 0.24}, "agreement": "The slab's 3 methods with dispersion agree on the sign, and span 0.11 eV, or 32% of r²SCAN+rVV10's value. RPBE, without dispersion, has the opposite sign to r²SCAN+rVV10.", "zero_point_term_to_add_eV": {"r²SCAN+rVV10": -0.02}}], "rate_constants": {"about": "log₁₀ of rates in s⁻¹ over one saddle at one site, by harmonic transition-state theory. Each takes its method's energies, and r²SCAN+rVV10's quantum vibrations of the atoms that the zero-point terms cover, with those under 50 cm⁻¹ raised to that. The spread is that of the methods with dispersion. It isn't the whole error, since tunnelling, other paths, anharmonic motion and the other atoms' entropy are left out. None is given where a barrier is too low for the theory, or from a molecule that the method binds by under 3kT. They haven't been checked against measurements, and aren't rates of growth or etching.", "tables": [{"of": "From the gas over the saddle. It's for a free site and an ideal gas at 1 Torr, and holds while adsorbed molecules mostly desorb again. None is given where they would mostly fill the site.", "rates": [{"celsius": 25, "log10_per_second": {"r²SCAN+rVV10": -0.8, "CCSD(T) on a cluster": -10.3, "HSE06-D3(BJ)": -4.6, "rev-vdW-DF2": 2.9, "RPBE": -2.9, "ωB97M-V on a cluster": -7.0}, "spread_in_decades": 13.2}, {"celsius": 250, "log10_per_second": {"r²SCAN+rVV10": 1.1, "CCSD(T) on a cluster": -4.3, "HSE06-D3(BJ)": -1.1, "rev-vdW-DF2": 3.2, "RPBE": -0.1, "ωB97M-V on a cluster": -2.4}, "spread_in_decades": 7.5}, {"celsius": 600, "log10_per_second": {"r²SCAN+rVV10": 2.3, "CCSD(T) on a cluster": -0.9, "HSE06-D3(BJ)": 1.0, "rev-vdW-DF2": 3.6, "RPBE": 1.6, "ωB97M-V on a cluster": 0.2}, "spread_in_decades": 4.5}]}, {"of": "From the path's start over the saddle. The molecule can desorb instead, so this doesn't rank gases by how readily they react.", "rates": [{"celsius": 25, "log10_per_second": {"r²SCAN+rVV10": 5.1, "CCSD(T) on a cluster": -2.9, "HSE06-D3(BJ)": 2.5, "rev-vdW-DF2": 10.3, "RPBE": null, "ωB97M-V on a cluster": 0.3}, "spread_in_decades": 13.2}, {"celsius": 250, "log10_per_second": {"r²SCAN+rVV10": 8.8, "CCSD(T) on a cluster": 4.2, "HSE06-D3(BJ)": 7.2, "rev-vdW-DF2": 11.7, "RPBE": null, "ωB97M-V on a cluster": 6.0}, "spread_in_decades": 7.5}, {"celsius": 600, "log10_per_second": {"r²SCAN+rVV10": 10.7, "CCSD(T) on a cluster": null, "HSE06-D3(BJ)": 9.8, "rev-vdW-DF2": null, "RPBE": null, "ωB97M-V on a cluster": null}}]}, {"of": "Backwards from the path's end over the saddle. The molecule can desorb instead, so this doesn't rank gases by how readily they react.", "rates": [{"celsius": 25, "log10_per_second": {"r²SCAN+rVV10": -20.0, "CCSD(T) on a cluster": -24.2, "HSE06-D3(BJ)": -20.0, "rev-vdW-DF2": -17.2, "RPBE": null, "ωB97M-V on a cluster": -23.3}, "spread_in_decades": 7.0}, {"celsius": 250, "log10_per_second": {"r²SCAN+rVV10": -6.0, "CCSD(T) on a cluster": -8.4, "HSE06-D3(BJ)": -6.0, "rev-vdW-DF2": -4.4, "RPBE": null, "ωB97M-V on a cluster": -7.9}, "spread_in_decades": 4.0}, {"celsius": 600, "log10_per_second": {"r²SCAN+rVV10": 1.4, "CCSD(T) on a cluster": null, "HSE06-D3(BJ)": null, "rev-vdW-DF2": null, "RPBE": null, "ωB97M-V on a cluster": null}}]}]}, "notes": ["A separate search over sites and conformers found no product of this equation alone that lies more than 0.05 eV below this path's."], "states": {"about": "All of these are r²SCAN+rVV10's, unless a key names another method. An atom's number is its place in the cell, and a bonded neighbour is any atom within about 1.3 times the sum of the covalent radii, which at a saddle can be a mere contact. Energies count from the surface before the step, with any arriving gas far away. An imaginary wavenumber is from DFT's curvature along a direction that the optimiser's model gave, so its size is a lower limit. Bader's charges are left out where their basins were doubtful, and on a slab with covalent bonds between like atoms, where their signs can mislead. Löwdin's are on another scale, and are too positive by the electrons that their orbitals miss, as their mean shows. Atoms' moments are Hirshfeld's. A slab's gap and edges are those of the whole thin slab at its k-points, surface states and underside included, so they aren't the material's own. Those points omit Γ, so they can overstate even the slab's gap, and serve only to compare states. Where a molecule has no bound empty level, its LUMO is a state of its box. The dipole is the whole cell's, and is positive where its positive end is on top.", "in_order": [{"state": "the surface before the step", "is": "a minimum", "bonded_neighbours_Å": {"Si49": "Si41 2.34, Si48 2.34, Si52 2.40"}, "loewdin_charges_e": {"Si49": 0.04, "mean of all atoms": 0.04}, "moments_muB": {"cell": 1.0, "Si49": 0.6}, "gap_eV": {"r²SCAN+rVV10": 1.1, "HSE06-D3(BJ)": 1.44}, "band_edges_from_the_vacuum_eV": {"r²SCAN+rVV10": {"highest_filled": -6.46, "lowest_empty": -5.36}, "HSE06-D3(BJ)": {"highest_filled": -6.73, "lowest_empty": -5.3}}, "dipole_e_Å": -0.89}, {"state": "the arriving gas", "is": "a molecule of SF₆", "lengths_Å": {"F81–S80": 1.57}, "bonded_neighbours_Å": {"S80": "F82 1.57, F86 1.57, F84 1.57, F85 1.57, F81 1.57, F83 1.57", "F81": "S80 1.57"}, "loewdin_charges_e": {"S80": 2.79, "F81": -0.37, "mean of all atoms": 0.08}, "homo_lumo_gap_eV": {"r²SCAN+rVV10": 8.23, "HSE06-D3(BJ)": 10.01}}, {"state": "the path's start", "is": "a minimum", "energy_eV": -0.31, "lengths_Å": {"Si49–F81": 3.68, "F81–S80": 1.59}, "bonded_neighbours_Å": {"Si49": "Si41 2.34, Si48 2.34, Si52 2.40", "S80": "F83 1.57, F82 1.57, F86 1.57, F84 1.57, F85 1.58, F81 1.59", "F81": "S80 1.59"}, "loewdin_charges_e": {"Si49": 0.04, "S80": 2.78, "F81": -0.39, "mean of all atoms": 0.05}, "moments_muB": {"cell": 1.0, "Si49": 0.58}, "gap_eV": {"r²SCAN+rVV10": 1.1, "HSE06-D3(BJ)": 1.44}, "dipole_e_Å": -0.81}, {"state": "the saddle", "is": "a saddle", "energy_eV": 0.23, "lengths_Å": {"Si49–F81": 2.16, "F81–S80": 1.79}, "angles_deg": {"S80–F81–Si49": 170}, "imaginary_wavenumber_per_cm": 518, "bonded_neighbours_Å": {"Si49": "F81 2.16, Si41 2.33, Si48 2.33, Si52 2.38", "S80": "F86 1.56, F83 1.59, F84 1.59, F85 1.59, F82 1.59, F81 1.79", "F81": "S80 1.79, Si49 2.16"}, "loewdin_charges_e": {"Si49": 0.21, "S80": 2.62, "F81": -0.42, "mean of all atoms": 0.05}, "moments_muB": {"cell": 1.0, "Si49": 0.34, "S80": 0.12}, "gap_eV": {"r²SCAN+rVV10": 0.64, "HSE06-D3(BJ)": 0.89}, "dipole_e_Å": -0.78}, {"state": "the path's end", "is": "a minimum", "energy_eV": -1.69, "lengths_Å": {"Si49–F81": 1.6, "F81–S80": 3.39}, "bonded_neighbours_Å": {"Si49": "F81 1.60, Si41 2.35, Si48 2.36, Si52 2.42", "S80": "F86 1.55, F85 1.60, F83 1.61, F84 1.61, F82 1.65", "F81": "Si49 1.60"}, "loewdin_charges_e": {"Si49": 0.69, "S80": 2.33, "F81": -0.46, "mean of all atoms": 0.05}, "moments_muB": {"cell": 1.0, "S80": 0.46, "F84": 0.14, "F83": 0.14, "F82": 0.13}, "gap_eV": {"r²SCAN+rVV10": 1.16, "HSE06-D3(BJ)": 1.76}, "dipole_e_Å": -0.94}, {"state": "the surface after the step", "is": "a minimum", "lengths_Å": {"Si49–F81": 1.6}, "bonded_neighbours_Å": {"Si49": "F81 1.60, Si41 2.35, Si48 2.35, Si52 2.42", "F81": "Si49 1.60"}, "loewdin_charges_e": {"Si49": 0.69, "F81": -0.46, "mean of all atoms": 0.04}, "gap_eV": {"r²SCAN+rVV10": 1.42, "HSE06-D3(BJ)": 1.88}, "band_edges_from_the_vacuum_eV": {"r²SCAN+rVV10": {"highest_filled": -6.74, "lowest_empty": -5.32}, "HSE06-D3(BJ)": {"highest_filled": -7.12, "lowest_empty": -5.24}}, "dipole_e_Å": -1.01}, {"state": "the leaving gas", "is": "a molecule of SF₅", "bonded_neighbours_Å": {"S80": "F86 1.55, F82 1.61, F84 1.61, F83 1.61, F85 1.61"}, "loewdin_charges_e": {"S80": 2.34, "mean of all atoms": 0.08}, "moments_muB": {"molecule": 1.0, "S80": 0.47, "F82": 0.13, "F83": 0.13, "F84": 0.13}, "homo_lumo_gap_eV": {"r²SCAN+rVV10": 2.58, "HSE06-D3(BJ)": 3.63}}]}, "structures": {"about": "Positions in Å of the reacting groups and the atoms that hold them, with the vacuum along +z. The minima and saddles are r²SCAN+rVV10's. The slab is periodic in its plane, so two bonded atoms may be printed a cell apart.", "the path's start": "Si41 4.13 6.74 13.75; Si48 1.41 4.02 13.73; Si49 3.24 4.92 14.90; Si52 4.93 3.22 14.93; S80 2.71 7.77 18.27; F81 2.70 8.07 16.71; F82 1.63 8.89 18.49; F83 3.85 8.83 18.47; F84 1.57 6.71 18.06; F85 3.79 6.65 18.04; F86 2.71 7.47 19.81", "the saddle": "Si41 4.14 6.75 13.72; Si48 1.40 4.02 13.73; Si49 3.25 4.91 14.83; Si52 4.93 3.22 14.92; S80 2.55 6.42 18.40; F81 2.83 5.58 16.84; F82 2.57 7.79 17.60; F83 4.13 6.51 18.58; F84 0.99 6.28 18.15; F85 2.56 5.00 19.12; F86 2.32 7.15 19.75", "the path's end": "Si41 4.13 6.74 13.74; Si48 1.42 4.03 13.73; Si49 3.24 4.92 14.93; Si52 4.95 3.21 14.92; S80 2.73 8.15 18.23; F81 2.89 5.26 16.45; F82 2.64 8.23 16.58; F83 3.89 9.26 18.22; F84 1.62 6.98 18.22; F85 2.88 8.00 19.82; F86 1.64 9.24 18.38"}, "notes_on_the_results": {"doubts": ["The program warned of the electronic state or energy of the path's end (unconfirmed state)."]}, "run_times": ["r²SCAN+rVV10 relaxation, with the learned potential PET-MAD choosing the steps, 9 runs (79 to 86 atoms): 68 to 574 s each on 16 vCPUs (AMD EPYC, Intel Xeon).", "r²SCAN+rVV10 single point, with a search for lower electronic states, 12 runs (79 to 86 atoms): 87 to 296 s each on 16 vCPUs (AMD EPYC, Intel Xeon).", "search for the step's paths with the learned potential PET-MAD and D3(BJ) (86 atoms): 1,460 s on 16 vCPUs (AMD EPYC).", "starts for a second search with the learned potential PET-MAD and D3(BJ) (86 atoms): 237 s on 8 vCPUs (AMD EPYC).", "searches for saddles and their ends with a learned potential, and not DFT (86 atoms): 63 s on one shared H100.", "r²SCAN+rVV10 relaxation of a molecule in the DFT code, with the learned potential PET-MAD choosing the steps, 2 runs (6 to 7 atoms): 19 to 73 s each on 8 vCPUs (AMD EPYC).", "r²SCAN+rVV10 single point of a molecule in the DFT code, with a search for lower electronic states, 2 runs (6 to 7 atoms): 17 to 45 s each on 8 vCPUs (AMD EPYC).", "r²SCAN+rVV10 search for saddles and their ends in the DFT code, with the learned potential PET-MAD choosing the steps (86 atoms): 1,764 s on 16 vCPUs (AMD EPYC).", "search for the lowest product with the learned potential PET-MAD and D3(BJ) (86 atoms): 100 s on 16 vCPUs (Intel Xeon).", "first guesses at the step's saddles with the learned potential PET-MAD and D3(BJ) (86 atoms): 315 s on 16 vCPUs (AMD EPYC).", "relaxations with a learned potential, and not DFT (80 atoms): 12 s on one shared H100.", "checks of the proposed structures with the learned potential PET-MAD and D3(BJ) (86 atoms): 25 s on 8 vCPUs (Intel Xeon).", "rev-vdW-DF2 single point of a molecule in the DFT code, with a search for lower electronic states, 2 runs (6 to 7 atoms): 13 to 70 s each on 8 vCPUs (AMD EPYC, Intel Xeon).", "RPBE single point of a molecule in the DFT code, with a search for lower electronic states, 2 runs (6 to 7 atoms): 8 to 20 s each on 8 vCPUs (AMD EPYC).", "HSE06-D3(BJ) single point of a molecule in the DFT code, with a search for lower electronic states (7 atoms): 31 s on 8 vCPUs (AMD EPYC).", "HSE06-D3(BJ) single point of a molecule in the DFT code, with a search for lower electronic states (6 atoms): 7 s on one H200.", "rev-vdW-DF2 single point, with a search for lower electronic states (79 atoms): 54 s on 16 vCPUs (AMD EPYC).", "RPBE single point, with a search for lower electronic states (79 atoms): 59 s on 16 vCPUs (AMD EPYC).", "HSE06-D3(BJ) single point, with a search for lower electronic states (79 atoms): 21 s on one H200.", "rev-vdW-DF2 single points on 4 structures in the DFT code, with a search for lower electronic states (86 atoms): 821 s on 16 vCPUs (Intel Xeon).", "RPBE single points on 4 structures in the DFT code, with a search for lower electronic states (86 atoms): 308 s on 16 vCPUs (AMD EPYC).", "HSE06-D3(BJ) single points on 4 structures in the DFT code, with a search for lower electronic states (86 atoms): 55 s on one H200.", "r²SCAN+rVV10 force constants by finite differences in the DFT code, 5 runs (79 to 86 atoms): 197 to 2,233 s each on 16 vCPUs (AMD EPYC, Intel Xeon).", "r²SCAN+rVV10 force constants by finite differences in the DFT code, 2 runs (6 to 7 atoms): 94 to 420 s each on 8 vCPUs (AMD EPYC, Intel Xeon).", "single points of a molecule or a capped cluster in HSE06-D3(BJ), ωB97M-V, r²SCAN+rVV10, in a triple-zeta basis, in the DFT code, 7 runs (6 to 20 atoms): 6 to 31 s each on 8 vCPUs (AMD EPYC).", "CCSD(T) of a molecule or a capped cluster in a triple-zeta basis, with MP2 in a quadruple-zeta one, in the DFT code, 2 runs (13 to 14 atoms): 58 to 185 s each on 8 vCPUs (AMD EPYC).", "CCSD(T) of a molecule or a capped cluster in a triple-zeta basis, with MP2 in a quadruple-zeta one, in the DFT code, 2 runs (6 to 7 atoms): 14 to 67 s each on 16 vCPUs (AMD EPYC).", "CCSD(T) of a molecule or a capped cluster in a triple-zeta basis, with MP2 in a quadruple-zeta one, in the DFT code, 3 runs (20 atoms): 137 to 484 s each on 32 vCPUs (AMD EPYC)."]}